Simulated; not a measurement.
{"formula": "Ba2SrIn2O6", "space_group": "I4/mmm", "property": "elastic stiffness", "method": {"name": "r²SCAN, from the stresses under strains of about 1% with the atoms relaxed, at 0 K", "program": "dft", "known_error": "In our tests of r²SCAN on semiconductors and insulators without moments, the bulk modulus was typically 6% from the measured one (167 crystals), and the shear modulus 4%, mostly too high (57)."}, "notes": ["The constants are the independent ones, in Voigt's notation, with x along a and y in the plane of a and b.", "The first three moduli are a polycrystal's, as Hill's means of Reuss's and Voigt's bounds, and they give the sound speeds and the Debye temperature. The hydrostatic bulk modulus is a single crystal's, in the limit of zero pressure. The minimum conductivity is Cahill's estimate of what vibrations alone would carry in the same solid fully disordered, at high temperature, and isn't the crystal's.", "An elastically stable crystal can still have unstable vibrations.", "The remaining notes are on the crystal's structure and ground state.", "The gap of an oxide of Zn, Cd, In or tetravalent Sn in r²SCAN is often half the real one."], "structure": {"cell": {"a": 4.164, "c": 21.046}, "sites": [["Ba", "4e", 0, 0, 0.1814], ["Sr", "2a", 0, 0, 0], ["In", "4e", 0, 0, 0.4033], ["O", "4e", 0, 0, 0.3038], ["O", "8g", 0, 0.5, 0.0775]], "relaxed_in": "r²SCAN", "starting_structure": "a calculated one, made by putting other elements into a structure from the Materials Project or the Crystallography Open Database and relaxing it with the learned potential PET-OMat"}, "values": {"bulk_modulus_GPa": 104, "shear_modulus_GPa": 46.8, "young_modulus_GPa": 122, "poisson_ratio": 0.3, "elastically_stable": true, "elastic_constants_GPa": {"C11": 170, "C12": 111, "C13": 56.5, "C33": 162, "C44": 39.5, "C66": 77.1}, "density_g_per_cm3": 6.26, "hydrostatic_bulk_modulus_GPa": 103, "bulk_modulus_bounds_GPa": [103, 106], "shear_modulus_bounds_GPa": [43.9, 49.7], "universal_anisotropy_index": 0.68, "bulk_over_shear_modulus": 2.23, "young_moduli_along_x_y_z_GPa": [94.6, 94.6, 139], "linear_compressibilities_along_x_y_z_per_TPa": [2.69, 2.69, 4.29], "longitudinal_sound_speed_km_per_s": 5.16, "transverse_sound_speed_km_per_s": 2.74, "mean_sound_speed_km_per_s": 3.06, "debye_temperature_K": 357, "minimum_lattice_thermal_conductivity_W_per_m_K": 0.91}, "ground_state": {"method": "r²SCAN", "program": "dft", "energy_above_hull_meV_per_atom": 0, "magnetic_order": "none"}, "run_times": {"this_property": ["r²SCAN relaxation in a fixed cell for the elastic constants, 2 runs (11 atoms, 100 k-points): 11 s (6 steps) and 11 s (5 steps) on 16 vCPUs (AMD EPYC).", "r²SCAN relaxation in a fixed cell for the elastic constants, 3 runs (11 atoms, 100 k-points): from 11 s (2 steps) to 34 s (5 steps) on 4 vCPUs (AMD EPYC), summing to 70 s.", "Together these used 11 vCPU-minutes."]}}